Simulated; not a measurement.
{"formula": "CaPt2Al9", "space_group": "I4_1/amd", "property": "plasma frequency and Fermi velocity", "method": {"name": "r²SCAN", "program": "The DFT code and BoltzTraP2 26.3.1", "known_error": "In our tests on 28 metals, its plasma frequencies missed the measured ones by 13% in the median and were mostly too high, most of all in the magnets Fe and FeSn, at 1.7 and 2.6 times the measured."}, "notes": ["BoltzTraP2 interpolated the bands from 2376 irreducible k-points. The sums over the Fermi surface are at 300 K, without spin–orbit coupling. The plasma frequency is Drude's, unscreened. All electrons are taken to have one mean free path λ, which isn't calculated. Correlations that make electrons heavier are left out."], "structure": {"origin_choice": 2, "cell": {"a": 10.721, "c": 7.063}, "sites": [["Ca", "4a", 0, 0.75, 0.125], ["Pt", "8d", 0, 0, 0.5], ["Al", "4b", 0, 0.25, 0.375], ["Al", "32i", 0.1218, 0.0492, 0.1804]], "relaxed_in": "r²SCAN", "starting_structure": "a calculated one from the Alexandria database"}, "values": {"plasma_frequency_eV": 3.31, "rms_fermi_velocity_1e5_m_per_s": 4.84, "resistivity_times_mean_free_path_1e-16_ohm_m2": 24.1, "lowest_plasma_frequency_eV": 2.18, "highest_plasma_frequency_eV": 4.83, "resistivity_times_mean_free_path_along_best_axis_1e-16_ohm_m2": 12.7, "resistivity_times_mean_free_path_along_worst_axis_1e-16_ohm_m2": 43.9}, "ground_state": {"method": "r²SCAN", "program": "dft", "energy_above_hull_meV_per_atom": 90, "magnetic_order": "none"}, "notes_on_the_results": {"notes": ["The plasma frequency is 2.18 eV in the ab plane and 4.83 along c, with a root mean square of 3.31. On their own k-mesh, these sums have 0.30 states per eV and atom at the Fermi level.", "The resistivity times λ is 43.9 × 10⁻¹⁶ Ω m² in the ab plane and 12.7 along c, with a harmonic mean of 24.1."]}, "run_times": {"this_property": ["r²SCAN single point with band energies, 13 runs (24 atoms, 108 k-points): from 13 s (bands at 29 k-points) to 91 s (bands at 792 k-points) on 16 vCPUs, summing to 9.1 min.", "BoltzTraP2, band interpolation and Boltzmann transport, 6 runs (24 atoms, 9 bands): from 3 s (134 irreducible k-points) to 40 s (2,376 irreducible k-points) on 4 vCPUs, summing to 67 s.", "Together these used 2.5 vCPU-hours."]}}